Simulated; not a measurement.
{"formula": "CrHfN2", "space_group": "I4_1/amd", "property": "magnetocrystalline anisotropy and orbital moments", "method": {"name": "r²SCAN with spin–orbit coupling, in the projected form, by second variation, summed by tetrahedra", "program": "dft", "known_error": "On 20 ferromagnetic metals in our tests, given their measured structures and orders, it had the measured easy direction for 16 and the anisotropy constant within a factor of two for 10, but another order can reverse its sign. r²SCAN has no unique form for spins that can tilt. On 60 random magnets with small cells, in the DFT code but with smearing, older PAW data and coarser k-meshes, the spin–orbit part in its multicollinear form, which we trust less, differed from the projected form's by a median of 21%, and had the other sign for 6. In the projected form, second variation came within 10% of self-consistent runs for 56 of the 58 of those that had both."}, "notes": ["The anisotropy is for 0 K, and includes the dipolar energy. We haven't tested the orbital moments against measurements.", "The remaining notes are on the crystal's structure and ground state.", "r²SCAN can give a metal moments that are too large, or that the real one lacks, and can choose the wrong order.", "r²SCAN puts the magnetic metals Cr, Fe and Co too low in energy beside many of their compounds, so this crystal's energy above the hull may be too high."], "caution": "Some of these results are doubtful; see the notes after them.", "values": {"anisotropy_constant_MJ_per_m3": -0.14, "anisotropy_energy_meV_per_magnetic_atom": -0.037, "easy_plane_at_right_angles_to": "c", "direction_is_clear_of_the_k_point_error": true, "field_that_turns_it_out_of_the_plane_T": 0.45, "spin_magnetisation_T": 0.8, "orbital_moments_μB": {"spins along c": {"Cr": -0.013, "Hf": -0.015}, "spins along a": {"Cr": -0.02, "Hf": -0.015}}}, "structure": {"origin_choice": 2, "cell": {"a": 4.419, "c": 8.648}, "sites": [["Cr", "4a", 0, 0.75, 0.125], ["Hf", "4b", 0, 0.25, 0.375], ["N", "8e", 0, 0.25, 0.1204]], "relaxed_in": "r²SCAN", "starting_structure": "a calculated one from the Alexandria database"}, "ground_state": {"method": "r²SCAN", "program": "dft", "energy_above_hull_meV_per_atom": 38, "magnetic_order": "ferromagnetic"}, "notes_on_the_results": {"notes": ["Spin–orbit coupling is added to the collinear state by second variation. In r²SCAN the spin moments within atomic spheres are Cr 2.62, Hf −0.07 μB.", "The spins lie in the plane at right angles to c. Along c they cost 0.0372 meV per magnetic atom more, so K = −0.141 MJ/m³, to within about 0.037 from the k-points and how they are summed.", "In meV per magnetic atom, the energy along a less that along c is made of −0.0384 from spin–orbit coupling in second variation with smearing, −0.0142 from removing the smearing and +0.0154 from the dipolar fields between the atoms (without a sample's shape). Half the change in each element's spin–orbit energy is Cr −0.1211, Hf +0.0920, N +0.0022. That splits what two elements cause together equally between them, and would add up to the first part if second order were exact.", "Orbital moments are means over a site's atoms, projected on orthogonalised (Löwdin) atomic orbitals, in second variation, and positive where parallel to the atom's spin.", "As a magnet it has no easy axis, and so no magnetic hardness.", "The elements' parts nearly cancel, so second variation may be far off a self-consistent result.", "The dipolar part is summed over the spin density of the run without spin–orbit coupling. It leaves out each atom's field on itself, taking an atom to be all the points that lie nearest to it. With touching spheres as the atoms, it would be +0.013 meV per magnetic atom, in place of +0.015.", "In its projected form, r²SCAN sees the spin density only along the direction that is being tested, so a tilt of the spins away from that direction has no exchange field.", "The finest k-mesh has 3,456 points. The directions' energies are summed on it by tetrahedra, which have no smearing but converge more slowly with the k-mesh. The density, the spin and orbital moments and the elements' shares have a Gaussian smearing of 0.1 eV. The PAW data and the cutoff, of 561 eV, are the defaults of the DFT code."]}, "run_times": {"this_property": ["r²SCAN single point (8 atoms, 432 k-points, spin-polarised): 16 s on 4 vCPUs (Intel Xeon).", "NumPy and SciPy, dipolar sum over the spin density: 3 s on 4 vCPUs (Intel Xeon).", "r²SCAN single point with force-theorem magnetic anisotropy, continued from the converged state (8 atoms, 432 k-points, 3,456-point k-mesh for the non-self-consistent bands, spin-polarised): 2.3 min on 4 vCPUs (Intel Xeon).", "Together these used 10 vCPU-minutes."]}}